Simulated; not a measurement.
{"formula": "Y3Ni3Si", "space_group": "C2/m", "property": "Bader charges", "method": {"name": "r²SCAN, with Bader's analysis of the density", "program": "our DFT code", "known_error": "In our tests on over 100 crystals, our DFT code's and VASP's mean charges of an element differed by 0.01 e in the median, and by about 0.3 e at most, in perchlorates, where our DFT code's match a calculation with all the electrons."}, "notes": ["Sites are numbered by element in the order of the structure's list, and are given only where an element's atoms differ by 0.05 e or more.", "A Bader charge is not an oxidation state: in a salt it's usually smaller, and in an alloy it also counts how the atoms share the space.", "Our own script averages the atoms' charges, and gives any maximum of the density on a bond between two like atoms of a non-metal or metalloid to those atoms.", "Electrons between the atoms, as in an electride, count as an atom's unless the density has a maximum there."], "values": {"mean_charges_e": {"Y": 1.54, "Ni": -1.32, "Si": -0.68}, "charges_of_unlike_sites_e": {"Y1": 1.61, "Y2": 1.49, "Y3": 1.53, "Ni1": -0.93, "Ni2": -1.53, "Ni3": -1.5}, "mean_basin_volumes_Å3": {"Y": 16.7, "Ni": 21.7, "Si": 18.6}}, "structure": {"cell": {"a": 10.236, "b": 3.916, "c": 14.064, "beta": 108.53}, "sites": [["Y", "4i", 0.0211, 0, 0.3851], ["Y", "4i", 0.105, 0, 0.9231], ["Y", "4i", 0.2417, 0, 0.2268], ["Ni", "4i", 0.3186, 0, 0.4654], ["Ni", "4i", 0.3993, 0, 0.9242], ["Ni", "4i", 0.4564, 0, 0.7657], ["Si", "4i", 0.2633, 0, 0.6133]], "relaxed_in": "r²SCAN", "starting_structure": "a calculated one from the Alexandria database"}, "ground_state": {"method": "r²SCAN", "program": "our DFT code", "energy_above_hull_meV_per_atom": 29, "magnetic_order": "none"}, "run_times": {"this_property": ["Our DFT code, r²SCAN single point with Bader charges (14 atoms, 400 k-points): 24 s on 16 vCPUs (AMD EPYC)."]}}